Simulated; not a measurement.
{"formula": "C14H18N2OS", "space_group": "P-1", "property": "effective masses", "method": {"name": "r²SCAN+rVV10 without spin–orbit coupling or phonons, as the bare bands' conductivity masses, averaged over each edge's carriers at 300 K", "program": "The DFT code and BoltzTraP2 26.3.1"}, "notes": ["A carrier's mass is the harmonic mean over directions.", "The distance to the next band is the least at one k-point, among the states within 0.1 eV of the edge.", "A density-of-states mass gives the effective density of states at 300 K, and can lie under the conductivity mass where a band isn't parabolic.", "Coordinates of k are in the reciprocal axes of the conventional cell.", "The remaining notes are on the crystal's structure and ground state.", "In a crystal of molecules, the gap in r²SCAN+rVV10 was typically 35 to 45% narrower than by G₀W₀ in our tests."], "structure": {"cell": {"a": 8.613, "b": 9.254, "c": 10.414, "alpha": 65.94, "beta": 78.52, "gamma": 64.09}, "sites": [["C", "2i", 0.0363, 0.4644, 0.3127], ["C", "2i", 0.0367, 0.9353, 0.7046], ["C", "2i", 0.0971, 0.2907, 0.4269], ["C", "2i", 0.1065, 0.7095, 0.1646], ["C", "2i", 0.1236, 0.4538, 0.7366], ["C", "2i", 0.1898, 0.2774, 0.8473], ["C", "2i", 0.2336, 0.2832, 0.9803], ["C", "2i", 0.3208, 0.7694, 0.6443], ["C", "2i", 0.3353, 0.4424, 0.2922], ["C", "2i", 0.352, 0.1548, 0.7948], ["C", "2i", 0.3808, 0.7287, 0.7748], ["C", "2i", 0.3962, 0.4048, 0.4208], ["C", "2i", 0.4324, 0.7012, 0.5469], ["C", "2i", 0.4468, 0.3766, 0.195], ["H", "2i", -0.0041, 0.2422, 0.4547], ["H", "2i", 0.0282, 0.8282, 0.7994], ["H", "2i", 0.0871, 0.9886, 0.3462], ["H", "2i", 0.089, 0.0847, 0.9505], ["H", "2i", 0.0746, 0.0162, 0.7335], ["H", "2i", 0.1221, 0.3709, 0.0205], ["H", "2i", 0.1286, 0.298, 0.5202], ["H", "2i", 0.2125, 0.5175, 0.6954], ["H", "2i", 0.2135, 0.1982, 0.3954], ["H", "2i", 0.2769, 0.1547, 0.0627], ["H", "2i", 0.3385, 0.3274, 0.9545], ["H", "2i", 0.2972, 0.7781, 0.853], ["H", "2i", 0.3087, 0.4578, 0.4958], ["H", "2i", 0.3272, 0.1475, 0.6994], ["H", "2i", 0.3829, 0.7323, 0.4468], ["H", "2i", 0.3952, 0.0251, 0.8754], ["H", "2i", 0.3993, 0.4094, 0.0938], ["H", "2i", 0.4558, 0.1999, 0.7729], ["O", "2i", 0.1558, 0.873, 0.6038], ["N", "2i", 0.0547, 0.2095, 0.8807], ["N", "2i", 0.156, 0.544, 0.2601], ["S", "2i", 0.2444, 0.8105, 0.1092]], "relaxed_in": "r²SCAN+rVV10", "starting_structure": "a measured one from the Crystallography Open Database"}, "values": {"electron_mass_mₑ": 5.7, "electron_masses_by_direction_mₑ": {"at 12° from [1−10]": 3.2, "at 15° from c": 7.2, "at 16° from [110]": 15}, "electron_density_of_states_mass_mₑ": 4.8, "effective_density_of_conduction_states_at_300_K_per_cm3": 2.6e+20, "conduction_bottom_at": "Γ", "distance_to_the_next_conduction_band_eV": 0.04, "hole_mass_mₑ": 7.1, "hole_masses_by_direction_mₑ": {"at 2° from [1−10]": 4.0, "at 16° from [01−1]": 7.2, "at 9° from [111]": 34}, "hole_density_of_states_mass_mₑ": 6.2, "effective_density_of_valence_states_at_300_K_per_cm3": 3.9e+20, "valence_top_at": "zone-boundary point k = (0, 0.5, 0.5)", "distance_to_the_next_valence_band_eV": 0.01}, "ground_state": {"method": "r²SCAN+rVV10", "program": "dft", "energy_above_hull_meV_per_atom": 169, "magnetic_order": "none"}, "notes_on_the_results": {"notes": ["The remaining notes are on the crystal's structure and ground state.", "Its volume ends 5% smaller than in the measured structure from which it began. The calculation leaves out thermal and zero-point expansion."], "on_the_method": {"known_error": "We have no test on crystals of molecules or on bands as narrow as its electrons' and holes', whose masses depend strongly on the functional, and whose real carriers often hop as small polarons."}}, "run_times": {"this_property": ["r²SCAN+rVV10 single point with band energies, 4 runs (72 atoms, 18 k-points): from 13 s (bands at 51 k-points) to 2.0 min (bands at 320 k-points) on 16 vCPUs, summing to 4.5 min.", "BoltzTraP2, band interpolation and Boltzmann transport (72 atoms, 9 bands, 307 irreducible k-points): 3 s on 4 vCPUs (AMD EPYC).", "Together these used 72 vCPU-minutes."]}}